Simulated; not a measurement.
{"material": "amorphous Sb₃₂S₆₈", "nominal_atomic_percent": {"S": 68.0, "Sb": 32.0}, "how_its_cells_were_made": "A learned potential (a NEP) cooled 6 melts of about 100 atoms (starting temperature 1200 K) at 0.7 K/ps, under 0.3 GPa, and another, PET-MAD, annealed them. VASP, in r²SCAN+rVV10 without spin, then relaxed each glass's atoms and volume at 0 K. The melts were cooled under a load, which was chosen to bring six trial glasses near their measured densities. So fast a quench leaves more disorder than a real glass has, and the composition may really crystallise or unmix.", "cell": "Number 1 of 6. One cell's values scatter about the glass's.", "atoms_in_the_cell": {"S": 68, "Sb": 32}, "structure": {"method": "A learned potential's quench, last relaxed in r²SCAN+rVV10 by our DFT code.", "cubic_cell_side_angstrom": 13.907, "positions_angstrom": {"S": [[13.06, 7.87, 4.25], [8.53, 0.45, 13.38], [3.59, 13.88, 0.13], [3.84, 3.03, 2.68], [6.99, 0.65, 6.65], [6.99, 3.39, 4.8], [2.89, 12.42, 3.44], [12.52, 0.94, 9.73], [13.81, 1.92, 6.71], [2.45, 9.12, 4.27], [4.4, 10.75, 9.77], [0.25, 13.15, 2.11], [2.95, 7.43, 8.44], [2.44, 13.3, 9.43], [13.71, 5.08, 10.22], [13.47, 12.09, 7.68], [12.05, 13.88, 4.69], [9.04, 2.36, 10.45], [2.6, 3.84, 8.4], [7.17, 7.27, 3.63], [4.29, 10.35, 0.17], [7.97, 7.31, 11.09], [4.66, 7.27, 12.26], [10.77, 6.37, 0.29], [7.6, 5.5, 0.26], [2.21, 1.17, 10.35], [10.53, 5.98, 9.03], [7.61, 6.12, 6.98], [5.5, 5.09, 9.65], [3.83, 12.29, 10.78], [12.9, 5.04, 6.38], [1.08, 8.19, 11.5], [0.91, 9.69, 1.51], [5.22, 3.5, 12.84], [11.75, 11.56, 0.56], [7.26, 8.58, 0.41], [8.68, 3.7, 11.97], [1.61, 5.85, 2.78], [8.26, 11.66, 1.68], [1.14, 11.88, 12.71], [9.95, 12.86, 8.13], [0.55, 2.3, 3.3], [5.3, 13.86, 1.21], [3.64, 2.43, 9.51], [4.47, 11.85, 4.53], [12.03, 1.06, 12.96], [12.24, 11.08, 10.95], [13.23, 8.22, 8.27], [12.53, 7.14, 0.88], [13.88, 3.91, 0.27], [10.32, 2.16, 6.77], [8.32, 0.93, 3.2], [5.66, 8.81, 5.94], [7.52, 11.54, 4.91], [8.41, 9.52, 8.14], [10.59, 9.85, 11.19], [5.69, 13.8, 10.65], [10.2, 9.0, 2.88], [10.97, 10.47, 5.66], [6.02, 12.98, 7.51], [3.6, 1.78, 5.9], [10.29, 3.04, 1.42], [4.34, 5.81, 4.99], [0.47, 11.43, 6.01], [9.03, 11.0, 11.92], [4.17, 7.15, 1.68], [10.24, 5.44, 4.12], [6.81, 12.72, 9.43]], "Sb": [[5.31, 1.58, 4.18], [2.37, 3.56, 4.59], [13.01, 11.0, 2.63], [10.54, 0.34, 11.11], [1.35, 7.04, 5.0], [5.75, 4.51, 6.59], [11.89, 0.36, 7.44], [5.56, 5.45, 2.81], [11.63, 3.5, 13.26], [11.22, 10.68, 8.06], [1.41, 9.17, 9.34], [11.39, 6.93, 5.81], [13.22, 5.11, 2.3], [8.67, 9.52, 5.65], [12.02, 4.09, 8.64], [12.37, 7.11, 10.34], [6.9, 12.5, 13.72], [8.92, 13.5, 5.27], [7.28, 3.03, 0.19], [3.59, 10.11, 6.19], [3.08, 5.61, 10.11], [6.47, 7.94, 8.17], [9.64, 10.02, 0.41], [9.25, 6.86, 2.43], [6.35, 5.54, 11.92], [12.13, 2.64, 4.98], [2.39, 11.74, 0.92], [10.08, 0.52, 1.5], [6.42, 9.0, 11.99], [0.7, 0.1, 4.53], [5.47, 9.16, 2.1], [13.51, 9.98, 12.95]]}}, "density": {"method": "The volume that VASP's r²SCAN+rVV10 gave after the learned potential's quench.", "known_error": "It was about 4% under the measured density in 32 chalcogenide glasses and films.", "g_per_cm3": 3.75}, "thermal_conductivity": {"method": "Calculated by the harmonic theory of Allen and Feldman, in r²SCAN+rVV10 without spin, by our plane-wave PAW DFT code. That relaxed the cell's atoms again at its volume, to 0.003 eV/Å, and found its force constants by perturbation theory, at 300 eV and Γ. They were interpolated to 4×4×4 wavevectors, with the long-ranged forces of the Born charges. A mode's diffusivity sums its couplings to the others by the heat flux, and we gave that sum's delta function a Gaussian's standard deviation of 0.51 meV, which is four spacings of the lower half of the modes. The modes have Bose–Einstein statistics, and the structure is frozen at every temperature. Anharmonicity, the long free paths of sound waves, any electrons' heat and a film's interfaces are left out.", "known_error": "It usually reads low, and it failed its check on changes. For about 35 chalcogenide glasses and films at room temperature, it gave a median of about 0.75 of the measured value, and 0.6 to 1.15 for eight in ten. Most bulk selenides read about 0.7, as did Ge₂Sb₂Te₅, the best-measured film, while one laboratory's films and two Te-rich glasses mostly read high. It followed the changes among bulk Ge–Ga–Se glasses, but among like tellurides it did worse than assuming none. Other temperatures are unchecked, and many such glasses soften or crystallise below 600 K.", "at_300_k_w_per_m_k": 0.204, "along_x_y_and_z_at_300_k_w_per_m_k": [0.22, 0.204, 0.189], "by_temperature_w_per_m_k": {"100 K": 0.163, "150 K": 0.184, "200 K": 0.195, "250 K": 0.201, "300 K": 0.204, "400 K": 0.208, "500 K": 0.21, "600 K": 0.211}}, "run_times": ["r²SCAN+rVV10 relaxation, perturbation theory with a field and Allen–Feldman sums in our DFT code (100 atoms): 612 s on 16 vCPUs (AMD EPYC)."]}